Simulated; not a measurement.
{"formula": "LaFe4As12", "space_group": "Im-3", "property": "magnetic ground state among collinear orders", "method": {"name": "r²SCAN", "program": "dft", "known_error": "On metals of V to Ni other than oxides and halides in our tests, it told rightly whether a magnet has a net moment or is an antiferromagnet in 82 of 96, made strong magnets' net moments 14% too large on average, and gave moments to 13 of 22 that have no magnetic order. Its competing phases and elements may have used one too. Put on one zero, their energies agreed within 0.13 meV per atom in nine of ten, but about one magnetic run in fifty ended in another state."}, "notes": ["The moments are spins alone, and a site's is that within a sphere whose radius is about 0.4 of its atom's shortest bond.", "Moments that are too large can reverse the polarisation's sign, as they do in iron.", "In our tests r²SCAN made most magnetic metals' net moments too large, a few by over half. A weak moment can be several times too large, and even a large one may not be real."], "caution": "Some of these results are doubtful; see the notes after them.", "structure": {"cell": {"a": 8.307}, "sites": [["La", "2a", 0, 0, 0], ["Fe", "8c", 0.25, 0.25, 0.25], ["As", "24g", 0, 0.1554, 0.3444]], "relaxed_in": "r²SCAN", "starting_structure": "a calculated one from the Materials Project"}, "values": {"magnetic_order": "ferromagnetic", "kind_of_order_is_decided_in_this_method": true, "net_moment_μB_per_formula_unit": 0.95, "magnetisation_T": 0.039, "site_moments_μB": {"La": -0.07, "Fe": 0.37}, "spin_polarisation_at_fermi_level_percent": -97, "list_of_orders": [{"order": "parallel spins", "energy_meV_per_magnetic_atom": 0}, {"order": "spins opposed in 1/3 of the Fe–Fe pairs at 4.15 Å and 2/3 at 5.87 Å", "energy_meV_per_magnetic_atom": 4.8}, {"order": "spins opposed in all of the Fe–Fe pairs at 4.15 Å and half at 5.87 Å (0.6 μB on only half of the Fe)", "energy_meV_per_magnetic_atom": 6.5}, {"order": "spins opposed in all of the Fe–Fe pairs at 4.15 Å and none at 5.87 Å", "energy_meV_per_magnetic_atom": 7.1}]}, "measured": ["The measured magnetic order is ferromagnetic, at low temperature (quoted by Ding et al., arXiv:2007.02983, 2020).", "A real order can be non-collinear, or repeat over a longer distance than any of the few arrangements that are calculated.", "Measured: saturation moment per atom 0.0071 μB (filled skutterudite, polycrystal).", "Measured: saturation moment per atom 0.00353 μB (filled skutterudite)."], "ground_state": {"method": "r²SCAN", "program": "dft", "energy_above_hull_meV_per_atom": 0}, "notes_on_the_results": {"notes": ["By their coarse meshes of k-points, the list's energies can be several meV off.", "The polarisation is averaged over about 0.1 eV, and is negative since it favours the minority spin.", "DFT often gives a metal weak moments that the real one lacks, so this one's may not be real.", "This is the lowest state found from 11 collinear starts. The list's distances and energies, per Fe, are from rougher runs with fewer k-points, on the structure relaxed from parallel spins. With the two compared states relaxed and with the full k-points, the best other state lies 4.0 meV per Fe higher. The list leaves out further states, from +13.5 up.", "The ground state's Fermi level lies about 0.6 eV below a gap of about 0.5 eV, with 1 hole between them for every 17 atoms."]}}